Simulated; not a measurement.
{"material": "amorphous SiO₂/largely crystalline HfO₂ with an oxide layer of 75% Rb and 25% Ga", "family": "dipole layers between amorphous silica and largely crystalline hafnia", "design": {"dopant": "Ga", "codopant": "Rb", "share": 75}, "added_cations_1e14_per_cm2": {"Ga": 1.81, "Rb": 5.44}, "method": "Learned potentials made this structure. NEP89 quenched the two films, and PET-MAD relaxed them, and then, with every mass set to 25 u, melted the middle of the stack at 5000 K, held it at 3200 K for 4.5 ps, cooled it to 1400 K in 9 ps and then to 100 K, and relaxed it. r²SCAN at 500 eV (PAW, Γ point, dipole correction) then relaxed it for up to 12 steps, towards 0.12 eV/Å. Atoms tagged 0 stayed where the potentials put them, and those tagged 2 moved as one body. The undoped stacks' and crystalline oxides' values were calculated beforehand in the DFT code, with the same PAW files. A threshold shift is the vacuum step of a blank, which is the same stack with a layer of HfO₂, less this stack's.", "check_against_measurements": "This method missed its check: for six elements, differences between mean shifts were 0.32 V off, where 0.25 was allowed and predicting no change gives 0.44. That supports a large change's direction, and not its size. The other quantities are unchecked. No measured shift was compared for Ga. No measured shift was compared for Rb.", "limits": "There is no silicon channel, gate metal or fixed charge, and the layer was put at the interface by hand. The potentials have no explicit long-range electrostatics. PET-MAD's energies favour large dipoles more than r²SCAN's do, so it probably exaggerates differences between layers. The slab's free faces can set its gap. The melt's height is fixed by an assumed volume for each oxide, which the added thickness mostly repeats.", "note": "This is one small glass. Its step scatters from glass to glass by 0.6 to 1.2 V, depending on the layer, so only the mean of many is a prediction. A state's shares are as the DFT code divides it among the atoms, and another division would give other shares.", "zero_of_the_shifts": "The blank only adds HfO₂ to HfO₂, which should shift nothing, yet its vacuum step lies 0.26 ± 0.05 V from that of the stack with no layer, for an unknown cause. So the zero of these shifts is unsure by about that much, and those from the blank were mostly more negative than the measured ones.", "threshold_shift_of_all_cells_V": {"mean": -1.394, "standard_error": 0.114, "cells": 125, "mean_from_the_stack_with_no_layer": -1.127}, "r2SCAN": {"vacuum_step_hafnia_less_silica_eV": 0.733, "slab_gap_eV": 2.952, "highest_filled_state_shares": {"Si": 0.0, "O": 0.94, "Hf": 0.05, "Rb": 0.0, "Ga": 0.0}, "lowest_empty_state_shares": {"Si": 0.31, "O": 0.65, "Hf": 0.0, "Rb": 0.03, "Ga": 0.0}, "threshold_shift_V": -3.135, "largest_force_left_eV_per_angstrom": 0.983, "dopants": {"Ga": {"effective_coordination_number": 3.72, "oxygen_bond_angstrom": 1.827, "share_of_its_oxygens_on_Si": 0.43, "share_of_its_oxygens_on_Hf": 0.43}, "Rb": {"effective_coordination_number": 4.6, "oxygen_bond_angstrom": 2.832, "share_of_its_oxygens_on_Si": 0.52, "share_of_its_oxygens_on_Hf": 0.48}}, "Si_O_Si_bridges": 45, "oxygens_on_one_Si": 6, "O_O_bonds": 0}, "structure_from_the_learned_potentials": {"cell_angstrom": [10.5, 10.5, 29.0], "elements": "Si O O O O O Si Si Si O O Si O O O O Si O Si O O Si Si O O O Si O O Si O O Si Si O Si O Si O O Si Si Si O O O O O Si O O O O O O O O O Si O O O Si O Si O Si O O O Si O Hf Hf Hf O O O O O O O O O O O O Hf Hf Hf O O Hf Hf Hf O Hf Hf O Hf Hf O O O O O Hf O O O Hf Hf O Hf O O O Hf O Hf O O O O O O O O Hf O O O O O O Hf Hf Hf O Hf O O O O O Rb Rb Rb Rb Ga Rb Rb O O Ga O O O", "tags": "11100010111010010101100000010100011110001100100101010010101101101001010122221122211221111112112221212121112211112111221221111222221221212221112211111111111111", "positions_angstrom": [[4.964, 3.936, 12.763], [9.427, 5.182, 9.658], [4.331, 9.16, 11.774], [1.648, 9.165, 5.512], [3.771, 7.743, 5.134], [7.476, 1.032, 5.775], [2.212, 3.779, 11.528], [8.667, 5.42, 8.188], [6.208, 6.777, 13.184], [2.185, 1.547, 14.376], [5.487, 3.729, 11.177], [5.131, 8.196, 5.921], [9.931, 8.717, 11.949], [7.151, 5.95, 8.068], [3.136, 3.356, 7.077], [6.191, 7.255, 11.608], [9.757, 3.975, 6.166], [5.575, 2.813, 13.654], [4.71, 3.02, 7.049], [3.147, 3.059, 10.325], [1.552, 4.697, 8.976], [0.182, 9.459, 6.128], [2.316, 7.725, 5.83], [6.136, 0.165, 7.797], [9.752, 8.157, 5.79], [8.655, 4.036, 7.354], [6.038, 0.501, 6.237], [10.442, 10.376, 9.959], [9.465, 2.635, 5.36], [0.516, 5.642, 9.889], [4.958, 1.707, 6.111], [1.26, 6.576, 5.411], [10.224, 6.617, 5.976], [0.349, 8.845, 10.61], [2.784, 0.761, 11.912], [4.766, 2.716, 10.16], [7.602, 6.467, 13.934], [5.891, 5.716, 7.079], [1.317, 1.88, 8.379], [0.708, 3.971, 6.883], [5.4, 0.02, 9.254], [3.162, 10.017, 10.992], [0.189, 0.71, 8.538], [9.818, 6.382, 7.547], [0.237, 0.48, 12.845], [0.458, 9.828, 7.704], [9.933, 0.17, 5.412], [5.539, 1.248, 10.377], [9.016, 1.282, 6.128], [1.246, 5.141, 11.31], [6.062, 6.858, 5.905], [1.911, 9.018, 10.956], [9.345, 1.273, 7.749], [4.539, 5.926, 7.971], [3.748, 10.32, 9.464], [2.402, 7.455, 7.44], [6.129, 9.214, 9.892], [9.585, 5.311, 5.237], [1.605, 1.361, 12.951], [3.298, 4.109, 12.677], [4.741, 8.423, 7.492], [5.522, 7.832, 14.198], [10.008, 9.624, 13.375], [5.104, 2.772, 8.594], [5.215, 8.204, 10.774], [5.697, 9.625, 5.414], [1.774, 3.389, 7.948], [0.404, 7.305, 9.942], [5.662, 4.224, 6.479], [5.29, 5.452, 13.18], [3.788, 7.325, 8.247], [4.035, 7.506, 9.85], [4.46, 4.517, 23.426], [7.96, 9.769, 23.444], [6.21, 1.852, 22.33], [7.96, 0.737, 22.052], [2.699, 7.448, 20.08], [0.413, 8.783, 14.413], [6.212, 8.475, 23.814], [4.461, 3.264, 21.841], [7.964, 8.518, 21.859], [6.635, 0.765, 16.2], [8.018, 1.747, 18.166], [6.208, 5.664, 23.859], [6.207, 0.418, 23.866], [4.305, 10.246, 18.12], [6.153, 2.005, 20.081], [2.602, 6.562, 18.146], [4.495, 8.859, 19.688], [5.969, 6.138, 18.489], [6.111, 7.415, 20.254], [4.46, 0.736, 22.044], [0.545, 8.568, 16.487], [9.865, 6.092, 18.291], [4.46, 9.771, 23.441], [0.96, 0.738, 22.045], [0.96, 4.518, 23.432], [8.026, 3.117, 19.693], [4.462, 8.516, 21.858], [6.058, 0.862, 18.107], [7.959, 4.516, 23.43], [1.11, 2.01, 17.944], [2.71, 0.421, 23.862], [8.924, 4.369, 18.496], [6.47, 9.791, 19.364], [9.627, 10.328, 16.599], [2.712, 7.107, 22.339], [9.707, 3.225, 23.805], [9.589, 9.782, 19.532], [2.943, 2.192, 20.185], [4.551, 3.411, 19.7], [0.989, 8.914, 19.855], [9.713, 8.477, 23.815], [7.988, 8.459, 19.769], [3.997, 5.056, 18.653], [0.808, 7.653, 18.377], [7.961, 5.992, 22.046], [9.709, 1.855, 22.334], [2.724, 10.015, 20.109], [9.712, 7.108, 22.34], [2.712, 5.665, 23.859], [1.223, 10.041, 18.055], [9.734, 7.244, 20.234], [7.326, 8.625, 16.445], [9.625, 1.962, 20.186], [2.711, 3.225, 23.797], [0.956, 3.265, 21.848], [9.711, 0.42, 23.866], [2.71, 1.854, 22.328], [7.96, 3.265, 21.844], [6.36, 4.483, 19.583], [9.71, 5.665, 23.86], [0.962, 5.99, 22.045], [6.193, 5.809, 16.551], [0.96, 8.515, 21.858], [9.985, 0.959, 18.324], [0.96, 9.772, 23.44], [6.211, 7.107, 22.338], [6.209, 3.223, 23.799], [2.713, 0.974, 18.628], [4.464, 2.253, 18.011], [9.844, 6.982, 16.466], [4.462, 5.99, 22.041], [2.71, 8.477, 23.812], [2.274, 7.53, 16.349], [7.884, 1.624, 12.022], [2.913, 7.297, 13.72], [7.367, 3.492, 15.745], [10.145, 6.056, 13.799], [6.767, 7.219, 15.571], [2.572, 3.567, 16.09], [4.645, 0.214, 14.416], [8.534, 10.026, 13.907], [1.137, 2.719, 12.097], [8.005, 10.111, 15.726], [4.523, 7.563, 18.18], [7.881, 6.961, 18.475], [1.173, 5.211, 17.967]]}, "structure_after_r2SCAN": {"cell_angstrom": [10.5, 10.5, 29.0], "elements": "Si O O O O O Si Si Si O O Si O O O O Si O Si O O Si Si O O O Si O O Si O O Si Si O Si O Si O O Si Si Si O O O O O Si O O O O O O O O O Si O O O Si O Si O Si O O O Si O Hf Hf Hf O O O O O O O O O O O O Hf Hf Hf O O Hf Hf Hf O Hf Hf O Hf Hf O O O O O Hf O O O Hf Hf O Hf O O O Hf O Hf O O O O O O O O Hf O O O O O O Hf Hf Hf O Hf O O O O O Rb Rb Rb Rb Ga Rb Rb O O Ga O O O", "tags": "11100010111010010101100000010100011110001100100101010010101101101001010122221122211221111112112221212121112211112111221221111222221221212221112211111111111111", "positions_angstrom": [[5.102, 3.96, 12.708], [9.447, 5.192, 9.642], [4.412, 9.145, 11.76], [1.648, 9.165, 5.512], [3.771, 7.743, 5.134], [7.476, 1.032, 5.775], [2.39, 3.915, 11.625], [8.667, 5.42, 8.188], [6.476, 6.717, 13.108], [2.423, 1.254, 14.54], [5.644, 3.656, 11.153], [5.131, 8.196, 5.921], [10.068, 8.785, 11.988], [7.151, 5.95, 8.068], [3.136, 3.356, 7.077], [6.168, 7.13, 11.531], [9.757, 3.975, 6.166], [5.172, 2.709, 13.664], [4.71, 3.02, 7.049], [3.227, 3.105, 10.408], [1.568, 4.705, 8.962], [0.182, 9.459, 6.128], [2.316, 7.725, 5.83], [6.136, 0.165, 7.797], [9.752, 8.157, 5.79], [8.655, 4.036, 7.354], [6.038, 0.501, 6.237], [10.488, 10.376, 9.948], [9.465, 2.635, 5.36], [0.537, 5.635, 9.908], [4.958, 1.707, 6.111], [1.26, 6.576, 5.411], [10.224, 6.617, 5.976], [0.418, 8.863, 10.622], [2.94, 0.793, 11.911], [4.822, 2.697, 10.172], [7.961, 6.806, 13.752], [5.891, 5.716, 7.079], [1.317, 1.88, 8.379], [0.708, 3.971, 6.883], [5.416, -0.019, 9.247], [3.242, 10.028, 11.01], [0.189, 0.71, 8.538], [9.818, 6.382, 7.547], [0.469, 0.582, 12.812], [0.458, 9.828, 7.704], [9.933, 0.17, 5.412], [5.549, 1.211, 10.342], [9.016, 1.282, 6.128], [1.249, 5.099, 11.312], [6.062, 6.858, 5.905], [1.984, 9.045, 10.934], [9.345, 1.273, 7.749], [4.539, 5.926, 7.971], [3.775, 10.29, 9.449], [2.402, 7.455, 7.44], [6.149, 9.162, 9.86], [9.585, 5.311, 5.237], [1.882, 1.335, 13.099], [3.566, 4.644, 12.483], [4.741, 8.423, 7.492], [5.624, 7.613, 14.128], [10.278, 9.716, 13.379], [5.104, 2.772, 8.594], [5.236, 8.153, 10.753], [5.697, 9.625, 5.414], [1.774, 3.389, 7.948], [0.456, 7.302, 9.965], [5.662, 4.224, 6.479], [6.058, 5.158, 13.218], [3.788, 7.325, 8.247], [4.026, 7.489, 9.842], [4.971, 4.843, 23.361], [8.471, 10.096, 23.379], [6.72, 2.179, 22.264], [8.471, 1.064, 21.987], [3.22, 7.769, 19.988], [0.782, 8.906, 14.345], [6.722, 8.802, 23.749], [4.972, 3.59, 21.776], [8.474, 8.845, 21.794], [7.032, 1.011, 16.17], [8.506, 2.098, 18.078], [6.718, 5.991, 23.794], [6.717, 0.745, 23.8], [4.798, 10.573, 18.093], [6.647, 2.337, 20.008], [3.106, 6.873, 18.037], [4.983, 9.149, 19.623], [6.497, 6.461, 18.412], [6.613, 7.738, 20.174], [4.971, 1.063, 21.979], [1.007, 8.898, 16.434], [10.369, 6.432, 18.251], [4.97, 10.098, 23.376], [1.47, 1.064, 21.98], [1.47, 4.845, 23.367], [8.52, 3.45, 19.64], [4.973, 8.843, 21.793], [6.546, 1.216, 18.103], [8.469, 4.843, 23.365], [1.573, 2.304, 17.877], [3.22, 0.748, 23.797], [9.459, 4.725, 18.526], [6.997, 10.112, 19.265], [9.977, 10.484, 16.639], [3.222, 7.433, 22.274], [10.217, 3.551, 23.74], [10.101, 10.098, 19.514], [3.436, 2.536, 20.121], [5.04, 3.756, 19.644], [1.502, 9.228, 19.796], [10.224, 8.804, 23.75], [8.495, 8.79, 19.72], [4.493, 5.394, 18.608], [1.329, 7.964, 18.302], [8.471, 6.319, 21.981], [10.22, 2.182, 22.268], [3.213, 10.339, 20.049], [10.222, 7.434, 22.275], [3.222, 5.992, 23.794], [1.707, 10.353, 17.984], [10.237, 7.551, 20.153], [7.377, 8.859, 16.234], [10.114, 2.271, 20.102], [3.222, 3.552, 23.732], [1.466, 3.591, 21.783], [10.222, 0.747, 23.801], [3.221, 2.18, 22.263], [8.47, 3.592, 21.779], [6.857, 4.81, 19.504], [10.22, 5.992, 23.795], [1.472, 6.316, 21.98], [6.746, 5.962, 16.503], [1.471, 8.842, 21.793], [10.438, 1.266, 18.294], [1.471, 10.098, 23.375], [6.721, 7.434, 22.273], [6.719, 3.55, 23.734], [3.192, 1.312, 18.595], [4.936, 2.588, 17.947], [10.284, 7.331, 16.43], [4.972, 6.316, 21.976], [3.221, 8.804, 23.747], [2.779, 7.898, 16.248], [6.994, 0.91, 12.727], [3.006, 7.367, 13.553], [7.342, 3.615, 15.473], [10.412, 6.06, 14.084], [7.099, 7.368, 15.426], [2.981, 3.636, 15.897], [4.65, -0.471, 15.381], [8.84, 10.058, 13.997], [1.585, 2.866, 12.515], [8.349, 10.267, 15.8], [5.035, 7.882, 18.071], [8.381, 7.342, 18.372], [1.673, 5.548, 17.752]]}, "run_times": ["melt and quench of 2 cells with the learned potential PET-MAD, 64 runs (158 atoms): 2,617 to 5,335 s each on 4 vCPUs (AMD EPYC, Intel Xeon).", "r²SCAN relaxation, 125 runs (158 atoms): 124 to 1,173 s each on 16 vCPUs (AMD EPYC, Intel Xeon).", "HSE06 single point, 4 runs (158 atoms): 615 to 832 s each on 16 vCPUs (Intel Xeon)."]}